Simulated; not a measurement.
{"series": "Zr(CH3)*, on the clean faces of conductors", "what_changes": "the face", "about": "These values are gathered from the members' own records, and the series may have further members that aren't given here. A pair of members is compared in the methods that have both. The methods disagree on it if two put it in opposite orders, each by more than any stated margin, and it's otherwise too close to tell if one is within that margin. Signs are counted likewise. A percentage is null where the mean size is within the margin. Agreement between methods doesn't show that they're right.", "quantities": [{"quantity": "the energy of Zr(solid) + CH4(g) → Zr(CH3)* + 0.5 H2(g), in eV", "methods_and_checks": ["Plane-wave PAW DFT. rev-vdW-DF2 made the structures and vibrations, from starts that learned potentials proposed, and r²SCAN+rVV10, optB88-vdW and RPBE are single points on those structures. optB88-vdW is close kin to rev-vdW-DF2, so their agreement shows little, and RPBE has no dispersion, so it binds large fragments too weakly. A star marks what is adsorbed. Each fragment is alone in its cell on a clean face, where a film that grows is crowded and rough. Energies are electronic, with no zero-point energy unless they say so. Against 9 binding energies of H, O and small molecules on Ru, Rh and Ir, derived from measurements, the mean absolute error was 0.33 eV (29% of the mean size) in rev-vdW-DF2, 0.49 (43%) in r²SCAN+rVV10, 0.33 (29%) in optB88-vdW and 0.29 (25%) in RPBE. In rev-vdW-DF2, all of them were too strong. RPBE's error is mostly that of NH₃ and two alkanes, which it binds too weakly or not at all. In rev-vdW-DF2, 7 differences between them of over 0.2 eV (0.61 on average) were 25% off, and 100% had the right sign. So rev-vdW-DF2 missed our pass mark (0.2 eV and 25%, with differences under 50% off and 85% right in sign). Trends between faces are barely tested. No measured case had a halogen, a precursor or a large ligand, or was on Mo or a compound. In all 26 whole reactions that were checked against tabulated enthalpies (of metal halides, carbonyls and RuO₄), all four methods put the way from the gaseous precursor to the film too far uphill, by a mean 1.6 to 1.9 eV a molecule (47% to 57% of the mean size). Their spread doesn't show this error, and how it's shared among the steps is unknown."], "members": [{"member": "D0₂₃-ZrAl₃(110)", "rev-vdW-DF2": 0.47, "r²SCAN+rVV10": 0.33, "optB88-vdW": 0.43, "RPBE": 0.44}, {"member": "ZrSi₂(021)", "rev-vdW-DF2": -0.29, "r²SCAN+rVV10": -0.45, "optB88-vdW": -0.3, "RPBE": -0.13}], "agreement": {"margin": 0.05, "all methods but RPBE": {"on_each_member's_sign": {"agree": 2, "disagree": 0}, "on_each_pair's_order": {"agree": 1, "disagree": 0}}, "all methods": {"on_each_member's_sign": {"agree": 2, "disagree": 0}, "on_each_pair's_order": {"agree": 1, "disagree": 0}}, "r²SCAN+rVV10 against rev-vdW-DF2": {"on_each_member's_sign": {"agree": 2, "disagree": 0}, "on_each_pair's_order": {"agree": 1, "disagree": 0}, "mean_difference": -0.15, "mean_absolute_difference_as_percent_of_the_mean_size": 39.5, "mean_absolute_difference_in_changes_between_members_as_percent_of_their_mean_size": 2.6}, "optB88-vdW against rev-vdW-DF2": {"on_each_member's_sign": {"agree": 2, "disagree": 0}, "on_each_pair's_order": {"agree": 1, "disagree": 0}, "mean_difference": -0.025, "mean_absolute_difference_as_percent_of_the_mean_size": 6.6, "mean_absolute_difference_in_changes_between_members_as_percent_of_their_mean_size": 3.9}, "RPBE against rev-vdW-DF2": {"on_each_member's_sign": {"agree": 2, "disagree": 0}, "on_each_pair's_order": {"agree": 1, "disagree": 0}, "mean_difference": 0.065, "mean_absolute_difference_as_percent_of_the_mean_size": 25.0, "mean_absolute_difference_in_changes_between_members_as_percent_of_their_mean_size": 25.0}}}]}